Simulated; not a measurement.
{"formula": "TiMoAs", "space_group": "P-62m", "property": "electric field gradients and quadrupole couplings", "method": {"name": "r²SCAN", "program": "dft", "known_error": "In our tests on 74 crystals, 83 quadrupole couplings of various elements lay typically 10% from the measured ones, and within 25% four times in five, though small ones can be far off."}, "notes": ["The gradients are for atoms at rest. Vzz is the tensor's principal value of largest size. A coupling is the size of eQVzz/h, for the isotope's tabulated quadrupole moment Q (Stone, IAEA, INDC(NDS)-0833, 2021). A site's number counts its element's sites in the structure's order."], "caution": "Some of these results are doubtful; see the notes after them.", "structure": {"cell": {"a": 6.92, "c": 3.361}, "sites": [["Ti", "3f", 0.4005, 0, 0], ["Mo", "3g", 0.7384, 0, 0.5], ["As", "1a", 0, 0, 0], ["As", "2d", "1/3", "2/3", 0.5]], "relaxed_in": "r²SCAN", "starting_structure": "a calculated one from the Alexandria database"}, "values": {"sites": {"Ti": {"Vzz_1e21_V_per_m2": -3.6, "asymmetry": 0.75, "isotope": "49Ti", "quadrupole_coupling_size_MHz": 21.5, "highest_NQR_line_MHz": 4.33}, "Mo": {"Vzz_1e21_V_per_m2": 3.47, "asymmetry": 0.21, "isotope": "95Mo", "quadrupole_coupling_size_MHz": 1.84, "highest_NQR_line_MHz": 0.549}, "As1": {"Vzz_1e21_V_per_m2": -3.45, "asymmetry": 0.0, "Vzz_axis": "along c", "isotope": "75As", "quadrupole_coupling_size_MHz": 26.0, "highest_NQR_line_MHz": 13.0}, "As2": {"Vzz_1e21_V_per_m2": 2.5, "asymmetry": 0.0, "Vzz_axis": "along c", "isotope": "75As", "quadrupole_coupling_size_MHz": 18.8, "highest_NQR_line_MHz": 9.39}}}, "ground_state": {"method": "r²SCAN", "program": "dft", "energy_above_hull_meV_per_atom": 39, "magnetic_order": "none"}, "notes_on_the_results": {"notes": ["By Löwdin's projections, As1's p orbital along the axis of Vzz holds 1.16 electrons, and the two across it 1.21 each on average; As2's p orbital along the axis of Vzz holds 1.26 electrons, and the two across it 1.28 each on average. These counts move charge from anions to cations, so they compare only between sites with like neighbours, and to about 0.03 electron. In our tests an imbalance of under 0.2 electron followed the gradient poorly.", "At Ti and Mo, a coarser mesh of k-points may change the gradient by up to a quarter, or by 0.04 × 10²¹ V/m² where it is small."]}, "run_times": {"this_property": ["r²SCAN single point with electric field gradients (9 atoms, 3,456 k-points): 21 s on 16 vCPUs (AMD EPYC).", "r²SCAN single point with electric field gradients (9 atoms, 1,539 k-points): 35 s on 4 vCPUs (AMD EPYC).", "r²SCAN single point (9 atoms, 735 k-points): 27 s on 4 vCPUs (AMD EPYC).", "Together these used 9.7 vCPU-minutes."]}}